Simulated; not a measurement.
{"formula": "Na2Se", "space_group": "Fm-3m", "property": "point defect", "of": {"defect": "Li on Na's site"}, "method": {"name": "HSE06 supercell at one k-point, with the atoms held where r²SCAN+rVV10 left them after a search in PBEsol, and corrected for its size", "program": "VASP 6.6.1, with our DFT code for the band gap and the permittivities, and pydefect 0.10.1 for the correction"}, "notes": ["Charges from +2 to −2 were calculated, in a supercell of 48 atoms whose images lie 11.7 Å apart. There, at one mean-value k-point, away from Γ, VASP relaxed 17 defect structures with PBEsol, and then, with r²SCAN+rVV10, the best at each charge that the defect held. A relaxation stops, often at its first step in the second functional, once it is predicted to gain under 4 meV more in the first or 8 meV in the second, and that gain is counted. One that runs out of steps may have up to 50 meV left. The size correction (after Kumagai and Oba) uses a static permittivity of 6.3.", "An electron that might trap itself beside it wasn't sought.", "The remaining notes are on the crystal's structure and ground state.", "The gap in r²SCAN+rVV10 is typically 20 to 30% too narrow, by our tests."], "caution": "Some of these results are doubtful; see the notes after them.", "values": {"stable_charges": null, "transition_levels": null}, "structure": {"cell": {"a": 6.751}, "sites": [["Na", "8c", 0.25, 0.25, 0.25], ["Se", "4a", 0, 0, 0]], "relaxed_in": "r²SCAN+rVV10", "starting_structure": "a measured one from the Crystallography Open Database"}, "ground_state": {"method": "r²SCAN+rVV10", "program": "our DFT code", "energy_above_hull_meV_per_atom": 0, "magnetic_order": "none"}, "notes_on_the_results": {"notes": ["VASP then ran HSE06 on two of the defect's structures and on the perfect cell, with the atoms held. Those are the states that were stable in r²SCAN or might become so, and the hybrid hasn't tested any other charge. The valence-band top is the perfect cell's highest level, moved by r²SCAN's step from its k-point to the true top, and the gap of 3.0 eV is HSE06's by our DFT code.", "Its levels in HSE06 aren't settled, since the study in r²SCAN, with self-interaction taken out, traps a hole on it, and the hybrid binds it less than that study does, and by under 0.6 eV if at all, on a structure from that study.", "Counting from the valence-band top, the study from r²SCAN+rVV10's energies, in the same gap, has (+1/0) at 0.35 eV. That study's energy at a charge of +1 isn't plain r²SCAN's, whose self-interaction tends to spread a carrier. The trapped hole's energy is taken from its orbital, as calculated in the same structure without that carrier. Not all of that study's levels are settled.", "These further numbers aren't settled. By HSE06's own states, at +1 and 0, (+1/0) lies 0.23 eV inside the valence band, and the charge is 0 throughout the gap.", "The remaining notes are on the crystal's structure and ground state.", "Learned potentials relaxed some other structures of this formula and put them higher, and DFT didn't calculate them, so one may still be lower."], "on_the_method": {"known_error": "This sort of defect wasn't checked systematically, but donors' levels deeper than 0.1 eV were 0.3 eV from measured ones on average, and anion vacancies' 0.5 eV."}}, "run_times": {"this_property": ["Our DFT code, r²SCAN single point, 2 runs (3 atoms): 4 s (5×5×5 k-mesh) and 5 s (8×8×8 k-mesh) on 4 vCPUs (AMD EPYC).", "Our DFT code, r²SCAN single point with band energies, 2 runs (3 atoms, 5×5×5 k-mesh): 5 s (bands at 9 k-points) and 6 s (bands at 47 k-points) on 4 vCPUs (AMD EPYC).", "Our DFT code, HSE06 single point with band energies (3 atoms, 5×5×5 k-mesh, bands at 1 k-point): 8 s on 16 vCPUs (AMD EPYC).", "Our DFT code, r²SCAN single point with band energies (3 atoms, 6×6×6 k-mesh, bands at 4 k-points): 6 s on 4 vCPUs (AMD EPYC).", "Our DFT code, r²SCAN DFPT Γ-point phonons, permittivity and Born charges with their ground state (3 atoms, 6×6×6 k-mesh, further k-points of its own for the field's response): 21 s on 4 vCPUs (AMD EPYC).", "pydefect, finite-size charge corrections, 17 runs: 2 to 3 s each on 4 vCPUs (AMD EPYC), summing to 36 s.", "Its runs, timed or not, include those on the perfect crystal, and the semilocal search for the defect's structures."]}}